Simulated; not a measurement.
{"formula": "Rb2SrZn2Se4", "space_group": "C2/m", "property": "refractive index and optical absorption", "method": {"name": "r²SCAN+rVV10 by independent particles, moved to HSE06's gap, without excitons, local fields, phonons or spin–orbit coupling", "program": "dft", "known_error": "In our tests on 54 crystals with direct gaps over 1.2 eV, it missed the refractive index measured below the gap by 3% on average, while Abbe numbers were about a quarter too high, and absorption near the edge was often only half the measured."}, "notes": ["The onsets share the error of HSE06's gap. In our tests on 150 semiconductors to which it gave 1 to 4 eV, HSE06 missed the measured gap by 0.3 eV on average, and was up to about 1 eV too narrow in ionic ones.", "The remaining notes are on the crystal's structure and ground state.", "The gap in r²SCAN+rVV10 is typically 20 to 30% too narrow, by our tests."], "structure": {"cell": {"a": 16.198, "b": 4.202, "c": 8.162, "beta": 110.4}, "sites": [["Rb", "4i", 0.1271, 0, 0.545], ["Sr", "2a", 0, 0, 0], ["Zn", "4i", 0.3279, 0, 0.028], ["Se", "4i", 0.2086, 0, 0.1643], ["Se", "4i", 0.4723, 0, 0.244]], "relaxed_in": "r²SCAN+rVV10", "starting_structure": "a calculated one from the Alexandria database"}, "values": {"refractive_index_at_long_wavelengths": 2.17, "electronic_permittivity": 4.71, "refractive_index_at_589_nm": 2.28, "refractive_index_at_589_nm_by_polarisation": {"at 9° from c": 2.25, "along b": 2.3, "nearly perpendicular to the bc plane": 2.3}, "birefringence_at_long_wavelengths": 0.055, "birefringence_at_589_nm": 0.06, "abbe_number": null, "onset_of_direct_absorption_at_1_per_μm_eV": 2.88, "onset_above_band_gap_eV": 0.24, "onset_of_direct_absorption_at_10_per_μm_eV": 3.97, "direct_absorption_at_589_nm_per_μm": 0, "efficiency_of_an_ideal_solar_cell_0.5_μm_thick_by_direct_absorption_percent": 6.0}, "ground_state": {"method": "r²SCAN+rVV10", "program": "dft", "energy_above_hull_meV_per_atom": 18, "magnetic_order": "none"}, "notes_on_the_results": {"notes": ["Every transition is moved up by 0.54 eV, which makes the least direct gap 2.73 eV, as in HSE06. The band gap in HSE06 is 2.64 eV, and without phonons nothing is absorbed between the two.", "The transition across r²SCAN+rVV10's least direct gap, at Γ, is allowed: its Kane energy 2|p|²/m is 1.29 eV, as a mean over polarisations. Another strong transition lies only 0.14 eV higher, and isn't counted.", "Some polarisation reaches 1 per μm at 2.76 eV, and at 3.15 eV all of them do, a spread of 0.39 eV. The first polarisation lies along b and the last nearly perpendicular to the bc plane, 90° apart.", "Up to 10 eV, the mean ε₂, smoothed by 0.1 eV, has a peak of 8.0 at 6.2 eV.", "The mean index rises by 0.1036 from 656 to 486 nm, for an Abbe number of 12.4, which doesn't count, since the crystal absorbs at or near those wavelengths.", "Sunlight (AM1.5G) offers 4.6 mA/cm² above the band gap of 2.64 eV, of which a film 500 nm thick on a mirror, with no reflection at its front, absorbs 2.8 by direct transitions. With only the radiative loss of a perfect absorber with that gap, a film's efficiency would be 6.0%."]}, "run_times": {"this_property": ["HSE06 single point with band energies (9 atoms, 36 k-points, bands at 4 k-points): 14 s on 16 vCPUs (AMD EPYC).", "r²SCAN+rVV10 single point with independent-particle optics (9 atoms, 80 k-points, 110 bands, k·p interpolation between the k-points): 53 s on 4 vCPUs (AMD EPYC).", "r²SCAN+rVV10 single point with independent-particle optics (9 atoms, 80 k-points, 1 k-point for the optics, 23 empty bands): 27 s on 4 vCPUs (AMD EPYC).", "Together these used 9.1 vCPU-minutes."]}}